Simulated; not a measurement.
{"formula": "Ba3Ti2S7", "space_group": "I4/mmm", "property": "lattice thermal conductivity", "of": {"temperature_K": 300}, "method": {"name": "harmonic phonons by finite displacements in r²SCAN", "program": "Our DFT code for the forces and phonopy 4.13 for the interpolation, with our own scripts for the force constants and sums", "known_error": "In our tests of r²SCAN, 11 of 136 crystals with a measured structure had an imaginary mode, and in 7 crystals whose lowest mode was at 20i to 73i cm⁻¹, VASP's lay within 9 cm⁻¹ of it."}, "caution": "Some of these results are doubtful; see the notes after them.", "values": {"conductivity_W_per_m_K": null}, "structure": {"cell": {"a": 4.796, "c": 25.34}, "sites": [["Ba", "2a", 0, 0, 0], ["Ba", "4e", 0, 0, 0.1812], ["Ti", "4e", 0, 0, 0.4015], ["S", "2b", 0, 0, 0.5], ["S", "4e", 0, 0, 0.3058], ["S", "8g", 0, 0.5, 0.0951]], "relaxed_in": "r²SCAN", "starting_structure": "a calculated one from the Alexandria database"}, "ground_state": {"method": "r²SCAN", "program": "our DFT code", "energy_above_hull_meV_per_atom": 38, "magnetic_order": "none"}, "notes_on_the_results": {"notes": ["No conductivity was calculated, since the Boltzmann equation needs every phonon to be real.", "With so small a gap the electrons are smeared by 0.15 eV, as a metal's are, which can put some of them across it.", "There are imaginary modes at 4 of the 4 wavevectors that were calculated. The lowest calculated mode is 100i cm⁻¹ at Γ. It has 77% of its kinetic energy on Ti and 23% on S, and moves the atoms mostly perpendicular to c. Ti moves furthest. So the crystal would distort at 0 K, unless zero-point motion prevents it. Heat can make such a structure stable, which harmonic phonons can't show.", "The remaining notes are on the crystal's structure and ground state.", "In r²SCAN, a gap as narrow as this crystal's is often half the real one, or less."]}, "run_times": {"this_property": ["Our DFT code, r²SCAN single point (12 atoms, 200 k-points): 26 s on 4 vCPUs (Intel Xeon).", "Our DFT code, r²SCAN single point, 37 runs: from 8 s (12 atoms, 200 k-points) to 1.8 min (24 atoms, 100 k-points) on 16 vCPUs, summing to 28 min.", "phonopy, phonon spectrum and thermal properties from given force constants (12 atoms): 1 s on 4 vCPUs (AMD EPYC).", "phonopy, phonon density of states from given force constants (12 atoms): 2 s on 4 vCPUs (AMD EPYC).", "Together these used 7.6 vCPU-hours."]}}